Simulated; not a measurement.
{"formula": "C10H17NO5S", "space_group": "C2", "property": "spin–orbit splittings at the band edges", "method": {"name": "r²SCAN with spin–orbit coupling", "program": "dft", "known_error": "In our tests on 11 semiconductors with no atom heavier than tellurium, r²SCAN's split-off energies were typically 5% under the measured ones (in Carrier and Wei, arXiv:cond-mat/0403409), while its gaps are usually too narrow, and its spin splittings have had only one test against measurement (Sakano et al., arXiv:1205.3005)."}, "notes": ["The bands, and so the gap, were made self-consistent with spin–orbit coupling, with no atom moved.", "Coordinates of k are in the reciprocal axes of the conventional cell.", "The remaining notes are on the crystal's structure and ground state.", "In a crystal of molecules, the gap in r²SCAN+rVV10 was typically 35 to 45% narrower than by G₀W₀ in our tests."], "values": {"r²SCAN_gap_without_the_coupling_eV": 4.46, "r²SCAN_gap_with_the_coupling_eV": 4.46, "valence_top_at": "near k = (1.17, 0, −0.46)", "conduction_bottom_at": "near k = (1, 0, −0.42)", "valence_spin_splitting_meV": 0, "conduction_spin_splitting_meV": 0}, "structure": {"cell": {"a": 30.282, "b": 6.952, "c": 5.485, "beta": 93.91}, "sites": [["C", "4c", 0.039, 0, 0.2641], ["C", "4c", 0.1179, 0.8834, 0.267], ["C", "4c", 0.1313, 0.0707, 0.1412], ["C", "4c", 0.1432, 0.7069, 0.1929], ["C", "4c", 0.1806, 0.1026, 0.1826], ["C", "4c", 0.1981, 0.1891, 0.3972], ["C", "4c", 0.2093, 0.0347, 0.0142], ["C", "4c", 0.2279, 0.6289, 0.7206], ["C", "4c", 0.2437, 0.2024, 0.4448], ["C", "4c", 0.2452, 0.5464, 0.9373], ["H", "4c", -0.0027, 0.3987, 0.7286], ["H", "4c", 0.0055, 0.9418, 0.2494], ["H", "4c", 0.0417, 0.1212, 0.141], ["H", "4c", 0.0475, 0.0433, 0.4521], ["H", "4c", 0.0612, 0.7179, 0.2747], ["H", "4c", 0.0669, 0.8224, 0.0108], ["H", "4c", 0.1136, 0.1808, 0.8228], ["H", "4c", 0.1141, 0.1912, 0.2234], ["H", "4c", 0.1208, 0.9039, 0.4653], ["H", "4c", 0.1309, 0.5779, 0.2792], ["H", "4c", 0.14, 0.6866, -0.0047], ["H", "4c", 0.1781, 0.7225, 0.2495], ["H", "4c", 0.1761, 0.2462, 0.528], ["H", "4c", 0.1957, 0.9702, 0.8459], ["H", "4c", 0.1923, 0.6351, 0.6809], ["H", "4c", 0.2235, 0.4878, 0.0679], ["H", "4c", 0.2434, 0.7705, 0.3877], ["O", "4c", 0.0285, 0.3555, 0.7749], ["O", "4c", 0.0506, 0.471, 0.3791], ["O", "4c", 0.0531, 0.6889, 0.7206], ["O", "4c", 0.1048, 0.4185, 0.7203], ["O", "4c", 0.1166, 0.0514, 0.8912], ["N", "4c", 0.0698, 0.8466, 0.1971], ["S", "4c", 0.0613, 0.492, 0.6455]], "relaxed_in": "r²SCAN+rVV10", "starting_structure": "a measured one from the Crystallography Open Database"}, "ground_state": {"method": "r²SCAN+rVV10", "program": "dft", "energy_above_hull_meV_per_atom": 143, "magnetic_order": "none"}, "notes_on_the_results": {"notes": ["Without the coupling, neither edge is a threefold level that lies clear of the other bands, so no split-off energy is given.", "Spins at the valence edge: the band's two branches lie within 1 meV of each other. The edge lies 0.061 Å⁻¹ from the zone-boundary point k = (1, 0, −0.5), where time reversal makes them meet, and 1.1 meV higher than the band there. That is more than the splitting, so the edge has been moved by something else, and no linear coefficient describes it.", "Spins at the conduction edge: the band's two branches lie within 1 meV of each other. The edge lies 0.096 Å⁻¹ from the zone-boundary point k = (1, 0, −0.5), where time reversal makes them meet, and 10 meV lower than the band there. That is more than the splitting, so the edge has been moved by something else, and no linear coefficient describes it.", "The remaining notes are on the crystal's structure and ground state.", "Its volume ends 5% smaller than in the measured structure from which it began. The calculation leaves out thermal and zero-point expansion."]}, "run_times": {"this_property": ["r²SCAN single point, 2 runs (68 atoms): 16 s (25 k-points) and 29 s (72 k-points) on 16 vCPUs (Intel Xeon).", "r²SCAN single point with band energies, 3 runs (68 atoms, 25 k-points): from 40 s (bands at 20 k-points) to 60 s (bands at 40 k-points) on 16 vCPUs (Intel Xeon), summing to 2.4 min.", "r²SCAN+SOC single point with band energies (68 atoms, 25 k-points, with a search for the band edges over many further k-points): 4.0 min on 16 vCPUs (Intel Xeon).", "Together these used 1.9 vCPU-hours."]}}